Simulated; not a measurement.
{"formula": "C16H24B2P2", "space_group": "P-1", "property": "orbital make-up of the electronic states", "method": {"name": "r²SCAN+rVV10, with Löwdin's projections of the states", "program": "our DFT code", "known_error": "In our tests on 61 crystals, our DFT code and VASP agreed within 0.05 eV on a centre and 1 point on a share nine times in ten, but another choice of orbitals often changes a share by 10 to 60% of itself, and typically moves a centre by 0.1 eV, or by 0.3 for an early metal's d and 0.7 for a metal's p."}, "notes": ["Our DFT code projects the states on free atoms' orbitals, made orthogonal by Löwdin's method, and our own script averages over energy, so counts and shares are approximate.", "A shell's centre is the mean energy of the middle 80% of its filled states, over all its element's atoms, and its marks are the means around their 10% and 90% points. Its count includes its share of the bonds, so a formally empty shell has one too.", "Energies are from the valence-band top, and states are counted down to −12 eV, or −17 for C 2p, B 2p and P 3p. A shell may have gaps between its marks, so its centre is a mean and needn't be a level. Weight in a distant band can pull a mark far out, and the centre too.", "The shares of the highest filled and the lowest empty state are means over any states that are degenerate with them. Those within 0.3 eV can differ, since a flatter band nearby can outweigh that state.", "The rest of the states lies in shells that aren't named, such as most elements' outer s, or in no orbital, as between the atoms.", "The remaining notes are on the crystal's structure and ground state.", "In a crystal of molecules, the gap in r²SCAN+rVV10 was typically 35 to 45% narrower than by G₀W₀ in our tests."], "structure": {"cell": {"a": 6.721, "b": 7.544, "c": 8.929, "alpha": 99.14, "beta": 109.85, "gamma": 99.81}, "sites": [["C", "2i", 0.0477, 0.25, 0.3777], ["C", "2i", 0.0646, 0.1242, 0.2533], ["C", "2i", 0.0866, 0.0451, 0.8165], ["C", "2i", 0.1206, 0.7939, 0.5671], ["C", "2i", 0.2558, 0.09, 0.761], ["C", "2i", 0.272, 0.9634, 0.636], ["C", "2i", 0.2863, 0.4836, 0.8366], ["C", "2i", 0.4253, 0.677, 0.9351], ["H", "2i", 0.0695, 0.143, 0.9116], ["H", "2i", 0.1353, 0.6987, 0.469], ["H", "2i", 0.1679, 0.3812, 0.4306], ["H", "2i", 0.1981, 0.1578, 0.2126], ["H", "2i", 0.1534, 0.4408, 0.8773], ["H", "2i", 0.2126, 0.4859, 0.7077], ["H", "2i", 0.2194, 0.494, 0.1714], ["H", "2i", 0.2522, 0.7676, 0.2429], ["H", "2i", 0.3233, 0.7766, 0.9218], ["H", "2i", 0.4018, -0.0015, 0.5918], ["H", "2i", 0.4435, 0.637, 0.3924], ["H", "2i", 0.4471, 0.2781, 0.1102], ["B", "2i", 0.3431, 0.6418, 0.2521], ["P", "2i", 0.449, 0.312, 0.8464]], "relaxed_in": "r²SCAN+rVV10", "starting_structure": "a measured one from the Crystallography Open Database"}, "values": {"filled_shells": {"C 2p": {"electrons_per_atom": 3.2, "centre_eV": -4.41, "lower_mark_eV": -10.4, "upper_mark_eV": -0.6}, "H 1s": {"electrons_per_atom": 0.8, "centre_eV": -4.07, "lower_mark_eV": -8.6, "upper_mark_eV": -1.0}, "B 2p": {"electrons_per_atom": 2.9, "centre_eV": -1.19, "lower_mark_eV": -3.5, "upper_mark_eV": -0.7}, "P 3p": {"electrons_per_atom": 2.7, "centre_eV": -4.33, "lower_mark_eV": -11.3, "upper_mark_eV": -0.8}}, "shares_within_0.3_eV_of_the_valence_band_top_percent": {"C 2p": 91, "H 1s": 3, "B 2p": 3, "P 3p": 1, "the rest": 1}, "shares_within_0.3_eV_of_the_conduction_band_bottom_percent": {"C 2p": 83, "P 3p": 5, "H 1s": 1, "B 2p": 1, "the rest": 11}, "shares_of_the_highest_filled_state_percent": {"C 2p": 88, "H 1s": 6, "B 2p": 3, "P 3p": 2, "the rest": 2}, "shares_of_the_lowest_empty_state_percent": {"C 2p": 81, "P 3p": 6, "H 1s": 1, "the rest": 12}}, "ground_state": {"method": "r²SCAN+rVV10", "program": "our DFT code", "energy_above_hull_meV_per_atom": 151, "magnetic_order": "none"}, "run_times": {"this_property": ["Our DFT code, r²SCAN+rVV10 single point with density of states (44 atoms, 48 k-points, 504-point k-mesh for the density of states): 65 s on 16 vCPUs (AMD EPYC)."]}}